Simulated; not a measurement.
{"formula": "SrHfNi10", "space_group": "Pmmm", "property": "Bader charges", "method": {"name": "r²SCAN, with Bader's analysis of the density", "program": "our DFT code", "known_error": "In our tests on over 100 crystals, our DFT code's and VASP's mean charges of an element differed by 0.01 e in the median, and by about 0.3 e at most, in perchlorates, where our DFT code's match a calculation with all the electrons."}, "notes": ["Sites are numbered by element in the order of the structure's list, and are given only where an element's atoms differ by 0.05 e or more.", "A Bader charge is not an oxidation state: in a salt it's usually smaller, and in an alloy it also counts how the atoms share the space.", "Our own script averages the atoms' charges, and gives any maximum of the density on a bond between two like atoms of a non-metal or metalloid to those atoms.", "Electrons between the atoms, as in an electride, count as an atom's unless the density has a maximum there.", "The values leave out spin–orbit coupling.", "The remaining notes are on the crystal's structure and ground state.", "r²SCAN can give a metal moments that are too large, or that the real one lacks, and can choose the wrong order."], "values": {"mean_charges_e": {"Sr": 1.29, "Hf": 1.82, "Ni": -0.31}, "charges_of_unlike_sites_e": {"Ni1": -0.27, "Ni2": -0.29, "Ni3": -0.34, "Ni4": -0.33, "Ni5": -0.3}, "mean_basin_volumes_Å3": {"Sr": 16.0, "Hf": 13.5, "Ni": 12.9}}, "structure": {"cell": {"a": 3.91, "b": 4.828, "c": 8.418}, "sites": [["Sr", "1a", 0, 0, 0], ["Hf", "1g", 0, 0.5, 0.5], ["Ni", "1d", 0.5, 0, 0.5], ["Ni", "1f", 0.5, 0.5, 0], ["Ni", "2q", 0, 0, 0.3453], ["Ni", "2r", 0, 0.5, 0.1863], ["Ni", "4v", 0.5, 0.2588, 0.2653]], "relaxed_in": "r²SCAN", "starting_structure": "a calculated one from the Alexandria database"}, "ground_state": {"method": "r²SCAN", "program": "our DFT code", "energy_above_hull_meV_per_atom": 57, "magnetic_order": "ferromagnetic"}, "run_times": {"this_property": ["Our DFT code, r²SCAN single point with Bader charges (12 atoms, 550 k-points, spin-polarised): 51 s on 16 vCPUs (AMD EPYC)."]}}